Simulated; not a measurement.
{"formula": "Sr2ScGaO5", "space_group": "Ima2", "property": "vacancy", "of": {"defect": "Sr vacancy", "charge": 0}, "method": {"name": "r²SCAN supercell, relaxed in a fixed cell", "program": "dft", "known_error": "In 25 pure metals the vacancy's energy was 0.3 eV from the measured one on average and up to 1.1 eV off, and five vacancies other than O's in compounds with a gap were 0.2 to 1.1 eV too low; no alloy or metallic compound was checked, and of magnetic compounds only two oxides, whose O vacancies were 0.3 and 0.9 eV too high."}, "notes": ["It is in a supercell of 90 atoms that repeats every 11.8 Å.", "In the compound the chemical potential of Sr is at most its element's, and wherever it is lower, the vacancy costs less by as much.", "Only the neutral defect was calculated, though in a crystal with a gap a charged one may cost less.", "The remaining notes are on the crystal's structure and ground state.", "The gap in r²SCAN is typically 20 to 30% too narrow, by our tests."], "caution": "Some of these results are doubtful; see the notes after them.", "structure": {"cell": {"a": 15.112, "b": 5.925, "c": 5.697}, "sites": [["Sr", "8c", 0.1116, 0.0205, 0], ["Sc", "4a", 0, 0, 0.4937], ["Ga", "4b", 0.25, 0.5722, 0.0238], ["O", "4b", 0.25, 0.6592, 0.3447], ["O", "8c", 0.012, 0.7465, 0.2459], ["O", "8c", 0.1441, 0.0663, 0.4721]], "relaxed_in": "r²SCAN", "starting_structure": "a calculated one from the Materials Project"}, "values": {"formation_energy_with_its_atom_put_in_its_element_eV": 8.51, "the_same_with_no_atom_moved_eV": 10.12, "element_as": "fcc Sr (space group Fm-3m, ferromagnetic in r²SCAN, unlike the real metal; the moments lower that metal by about 8 meV per Sr atom)", "change_of_net_moment_muB": 0.0}, "ground_state": {"method": "r²SCAN", "program": "dft", "energy_above_hull_meV_per_atom": 0, "magnetic_order": "none"}, "notes_on_the_results": {"notes": ["Relaxing moves the nearest atoms: 7 O by 0.09 to 0.33 Å outwards.", "The crystal's gap in r²SCAN is 3.44 eV, and the vacancy leaves 2.0 holes in the valence band or near it. Electrons or holes crowd the band of so small a cell, and an estimate of that, 0.55 eV, has been taken off the energy. Even so, the vacancy's energy can lie 0.5 eV from a lone one's.", "Many real oxides, nitrides and halides trap a hole on one or two anions beside a cation's vacancy, and a functional without exact exchange tends to spread it. So such a vacancy's empty levels may lie much deeper in the gap, and nothing here shows that it is a shallow acceptor.", "A learned potential (PET-OMat) gave DFT its first guess, and found no other low minimum by pushing the atoms around this vacancy. From the undistorted crystal, DFT reached the same energy. Four further starting structures for DFT had a new bond between two of the vacancy's anions. Those gave no clearly lower form. Also relaxed: the same site from a starting structure with bonded anions, 0.71 eV higher (its largest move is O's 1.23 Å and its shortest new contact is O–O at 1.50 Å); the same site from a starting structure with bonded anions, 0.97 eV higher (its largest move is O's 0.96 Å and its shortest new contact is O–O at 1.52 Å); the same site from a starting structure with bonded anions, 1.43 eV higher (its largest move is O's 1.94 Å and its shortest new contact is O–O at 1.48 Å)."]}, "run_times": {"this_property": ["The learned potential PET-OMat, relaxations of a supercell with a vacancy (89 atoms, 1 defect position): 59 s on 16 vCPUs (AMD EPYC).", "r²SCAN relaxation in a fixed cell, 7 runs (4 k-points): from 25 s (90 atoms, 5 steps) to 49 s (89 atoms, 11 steps) on 16 vCPUs (AMD EPYC), summing to 4.4 min.", "r²SCAN single point, 14 runs (89 atoms): from 21 s (4 k-points) to 52 s (16 k-points) on 16 vCPUs (AMD EPYC), summing to 8.3 min.", "r²SCAN single point, 2 runs (18 atoms): 10 s (20 k-points) and 20 s (80 k-points) on 4 vCPUs (AMD EPYC).", "Together these used 3.7 vCPU-hours.", "Its runs, timed or not, include those on the perfect crystal, but not any shared ones behind its element's energy."]}}